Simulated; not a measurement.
{"formula": "Zr3Zn2In", "space_group": "P4/mmm", "property": "plasma frequency and Fermi velocity", "method": {"name": "r²SCAN", "program": "The DFT code and BoltzTraP2 26.3.1", "known_error": "In our tests on 28 metals, its plasma frequencies missed the measured ones by 13% in the median and were mostly too high, most of all in the magnets Fe and FeSn, at 1.7 and 2.6 times the measured."}, "notes": ["BoltzTraP2 interpolated the bands from 1080 irreducible k-points. The sums over the Fermi surface are at 300 K, without spin–orbit coupling. The plasma frequency is Drude's, unscreened. All electrons are taken to have one mean free path λ, which isn't calculated. Correlations that make electrons heavier are left out."], "values": {"plasma_frequency_eV": 3.41, "rms_fermi_velocity_1e5_m_per_s": 3.47, "resistivity_times_mean_free_path_1e-16_ohm_m2": 16.2, "lowest_plasma_frequency_eV": 2.83, "highest_plasma_frequency_eV": 3.66, "resistivity_times_mean_free_path_along_best_axis_1e-16_ohm_m2": 13.1, "resistivity_times_mean_free_path_along_worst_axis_1e-16_ohm_m2": 30.6}, "structure": {"cell": {"a": 3.138, "c": 11.892}, "sites": [["Zr", "1a", 0, 0, 0], ["Zr", "2g", 0, 0, 0.3142], ["Zn", "2h", 0.5, 0.5, 0.1575], ["In", "1d", 0.5, 0.5, 0.5]], "relaxed_in": "r²SCAN", "starting_structure": "a calculated one from the Alexandria database"}, "ground_state": {"method": "r²SCAN", "program": "dft", "energy_above_hull_meV_per_atom": 39, "magnetic_order": "none"}, "notes_on_the_results": {"notes": ["The plasma frequency is 3.66 eV in the ab plane and 2.83 along c, with a root mean square of 3.41. On their own k-mesh, these sums have 0.72 states per eV and atom at the Fermi level.", "The resistivity times λ is 13.1 × 10⁻¹⁶ Ω m² in the ab plane and 30.6 along c, with a harmonic mean of 16.2."]}, "run_times": {"this_property": ["r²SCAN single point with band energies, 2 runs (6 atoms, 392 k-points): 10 s (bands at 84 k-points) and 13 s (bands at 180 k-points) on 4 vCPUs (AMD EPYC).", "r²SCAN single point with band energies, 5 runs (6 atoms, 392 k-points): from 6 s (bands at 320 k-points) to 14 s (bands at 1,080 k-points) on 16 vCPUs (AMD EPYC), summing to 53 s.", "BoltzTraP2, band interpolation and Boltzmann transport, 4 runs (6 atoms, 6 bands): from 5 s (84 irreducible k-points) to 10 s (1,080 irreducible k-points) on 4 vCPUs (AMD EPYC), summing to 27 s.", "Together these used 17 vCPU-minutes."]}}